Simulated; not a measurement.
{"formula": "FeNi8B2", "space_group": "C2/m", "property": "plasma frequency and Fermi velocity", "method": {"name": "r²SCAN", "program": "The DFT code and BoltzTraP2 26.3.1", "known_error": "In our tests on 28 metals, its plasma frequencies missed the measured ones by 13% in the median and were mostly too high, most of all in the magnets Fe and FeSn, at 1.7 and 2.6 times the measured."}, "notes": ["BoltzTraP2 interpolated the bands from 5776 irreducible k-points. The sums over the Fermi surface are at 300 K, without spin–orbit coupling. The plasma frequency is Drude's, unscreened. All electrons are taken to have one mean free path λ, which isn't calculated. Correlations that make electrons heavier are left out.", "These are the figures of the magnetic order that is given, and can change much with that order.", "The remaining notes are on the crystal's structure and ground state.", "r²SCAN puts the magnetic metals Cr, Fe and Co too low in energy beside many of their compounds, so one that has been made can seem unstable, most of all where that element is among its competing phases.", "r²SCAN can give a metal moments that are too large, or that the real one lacks, and can choose the wrong order."], "structure": {"cell": {"a": 6.287, "b": 9.275, "c": 3.862, "beta": 104.67}, "sites": [["Fe", "2a", 0, 0, 0], ["Ni", "4g", 0, 0.2517, 0], ["Ni", "4i", 0.3918, 0, 0.2003], ["Ni", "8j", 0.1987, 0.1299, 0.5844], ["B", "4h", 0, 0.3162, 0.5]], "relaxed_in": "r²SCAN", "starting_structure": "a calculated one from the Alexandria database"}, "values": {"plasma_frequency_eV": 2.41, "rms_fermi_velocity_1e5_m_per_s": 1.75, "resistivity_times_mean_free_path_1e-16_ohm_m2": 17.1, "lowest_plasma_frequency_eV": 2.28, "highest_plasma_frequency_eV": 2.62, "resistivity_times_mean_free_path_along_best_axis_1e-16_ohm_m2": 14.8, "resistivity_times_mean_free_path_along_worst_axis_1e-16_ohm_m2": 18.9}, "ground_state": {"method": "r²SCAN", "program": "dft", "energy_above_hull_meV_per_atom": 106, "magnetic_order": "antiferromagnetic"}, "notes_on_the_results": {"notes": ["The plasma frequency is 2.62 eV at 22° from c, 2.31 along [101] and 2.28 along b, with a root mean square of 2.41. On their own k-mesh, these sums have 0.72 states per eV and atom at the Fermi level.", "The resistivity times λ is 14.8 × 10⁻¹⁶ Ω m² at 20° from c, 18.4 along [101] and 18.9 along b, with a harmonic mean of 17.1."]}, "run_times": {"this_property": ["r²SCAN single point with band energies, 45 runs (22 atoms, 448 k-points, spin-polarised): from 43 s (bands at 160 k-points) to 3.6 min (bands at 254 k-points) on 16 vCPUs, summing to 65 min.", "BoltzTraP2, band interpolation and Boltzmann transport, 4 runs (22 atoms): from 9 s (24 bands, 108 irreducible k-points) to 42 s (26 bands, 2,035 irreducible k-points) on 4 vCPUs (AMD EPYC), summing to 78 s.", "BoltzTraP2, band interpolation and Boltzmann transport (22 atoms, 26 bands, 5,776 irreducible k-points): 93 s on 32 vCPUs (Intel Xeon).", "Together these used 18 vCPU-hours."]}}